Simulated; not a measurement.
{"formula": "SrHf(PO4)2", "space_group": "P-3", "property": "effective masses", "method": {"name": "r²SCAN without spin–orbit coupling or phonons, as the bare bands' conductivity masses, averaged over each edge's carriers at 300 K", "program": "The DFT code and BoltzTraP2 26.3.1", "known_error": "We have no test on bands as narrow as its holes', whose masses depend strongly on the functional, and whose real carriers often hop as small polarons, while in our tests the electrons' masses of 12 semiconductors were 8% off HSE06's."}, "notes": ["A carrier's mass is the harmonic mean over directions.", "The distance to the next band is the least at one k-point, among the states within 0.1 eV of the edge.", "Coordinates of k are in the reciprocal axes of the conventional cell.", "The remaining notes are on the crystal's structure and ground state.", "The gap in r²SCAN is typically 20 to 30% too narrow, by our tests."], "caution": "The crystal's structure or ground state is in some doubt; see the notes after the results.", "values": {"electron_mass_mₑ": 1.1, "electron_masses_by_direction_mₑ": {"in the ab plane": 1.0, "along c": 1.2}, "electron_density_of_states_mass_mₑ": 1.0, "effective_density_of_conduction_states_at_300_K_per_cm3": 2.6e+19, "conduction_bottom_at": "Γ", "distance_to_the_next_conduction_band_eV": 0.42, "hole_mass_mₑ": 4.8, "hole_masses_by_direction_mₑ": {"in the ab plane": 6.0, "along c": 3.4}, "hole_density_of_states_mass_mₑ": 5.7, "effective_density_of_valence_states_at_300_K_per_cm3": 3.4e+20, "valence_top_at": "near k = (0.32, 0.34, 0.08)", "distance_to_the_next_valence_band_eV": 0.0}, "structure": {"cell": {"a": 5.155, "c": 7.149}, "sites": [["Sr", "1a", 0, 0, 0], ["Hf", "1b", 0, 0, 0.5], ["P", "2d", "1/3", "2/3", 0.2403], ["O", "2d", "1/3", "2/3", 0.0304], ["O", "6g", 0.1211, 0.3495, 0.3178]], "relaxed_in": "r²SCAN", "starting_structure": "a calculated one from the Alexandria database"}, "ground_state": {"method": "r²SCAN", "program": "dft", "energy_above_hull_meV_per_atom": 28, "magnetic_order": "none"}, "notes_on_the_results": {"notes": ["The remaining notes are on the crystal's structure and ground state.", "Another structure of this formula, one built by analogy with a form of SrTiP₂O₈, in space group C2/c, lies 24 meV per atom below the crystal."]}, "run_times": {"this_property": ["r²SCAN single point with band energies, 3 runs (12 atoms, 72 k-points): from 7 s (bands at 1 k-point) to 12 s (bands at 68 k-points) on 4 vCPUs (AMD EPYC), summing to 28 s.", "r²SCAN single point with band energies, 3 runs (12 atoms, 72 k-points): from 8 s to 10 s (both of those: bands at 320 k-points) on 16 vCPUs (AMD EPYC), summing to 27 s.", "BoltzTraP2, band interpolation and Boltzmann transport (12 atoms, 4 bands, 336 irreducible k-points): 8 s on 4 vCPUs (AMD EPYC).", "Together these used 9.6 vCPU-minutes."]}}